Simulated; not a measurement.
{"formula": "La2O(CN2)2", "space_group": "C2/c", "property": "infrared spectrum", "method": {"name": "r²SCAN, from the harmonic vibrations at Γ and the Born charges", "program": "dft", "known_error": "In our tests of r²SCAN on 200 measured infrared and Raman lines of 41 crystals, half of the frequencies were within 1.6% and nine in ten within 7%, soft ones worst, but no intensity was compared with a measurement."}, "notes": ["By symmetry, the optical modes are 13Ag + 14Bg, seen in Raman spectra alone; and 12Au + 12Bu, seen in infrared spectra alone.", "The lines are at their harmonic, transverse frequencies. Stability away from Γ wasn't calculated. Intensities are areas, averaged over directions and for a mole of the formula as it's written. A relative one has the largest as 100, and is null where symmetry forbids the line. Brackets give the direction of the field that is absorbed. Only the main shares of the kinetic energy are given. A line with no motion named may still stretch bonds.", "The remaining notes are on the crystal's structure and ground state.", "The gap in r²SCAN is typically 20 to 30% too narrow, by our tests."], "values": {"infrared_active_lines": 24, "strongest_line_cm-1": 2031, "its_intensity_km_per_mol": 4424, "total_intensity_km_per_mol": 9922, "highest_polar_longitudinal_frequency_cm-1": 2120, "lines": [{"frequency_cm-1": 92, "symmetry": "Bg", "relative_intensity": null, "raman_active": true, "kinetic_energy": "La 95%"}, {"frequency_cm-1": 105, "symmetry": "Bu (⊥ b)", "relative_intensity": 0, "raman_active": false, "kinetic_energy": "La 87%"}, {"frequency_cm-1": 106, "symmetry": "Ag", "relative_intensity": null, "raman_active": true, "kinetic_energy": "La 95%"}, {"frequency_cm-1": 113, "symmetry": "Bg", "relative_intensity": null, "raman_active": true, "kinetic_energy": "La 97%"}, {"frequency_cm-1": 117, "symmetry": "Ag", "relative_intensity": null, "raman_active": true, "kinetic_energy": "La 77%, N 17%"}, {"frequency_cm-1": 119, "symmetry": "Au (∥ b)", "relative_intensity": 0, "raman_active": false, "kinetic_energy": "La 89%"}, {"frequency_cm-1": 140, "symmetry": "Bg", "relative_intensity": null, "raman_active": true, "kinetic_energy": "La 96%"}, {"frequency_cm-1": 150, "symmetry": "Au (∥ b)", "relative_intensity": 0, "raman_active": false, "kinetic_energy": "La 65%, N 26%"}, {"frequency_cm-1": 154, "symmetry": "Bu (⊥ b)", "relative_intensity": 5, "raman_active": false, "kinetic_energy": "N 57%, La 23%, C 16%", "motion": "shifts CN₂ groups"}, {"frequency_cm-1": 168, "symmetry": "Ag", "relative_intensity": null, "raman_active": true, "kinetic_energy": "N 57%, La 24%, C 19%", "motion": "shifts CN₂ groups"}, {"frequency_cm-1": 180, "symmetry": "Au (∥ b)", "relative_intensity": 1, "raman_active": false, "kinetic_energy": "N 44%, La 41%"}, {"frequency_cm-1": 191, "symmetry": "Bg", "relative_intensity": null, "raman_active": true, "kinetic_energy": "N 68%, C 26%", "motion": "shifts CN₂ groups"}, {"frequency_cm-1": 191, "symmetry": "Ag", "relative_intensity": null, "raman_active": true, "kinetic_energy": "La 82%"}, {"frequency_cm-1": 192, "symmetry": "Bu (⊥ b)", "relative_intensity": 11, "raman_active": false, "kinetic_energy": "N 57%, C 22%, La 20%", "motion": "shifts CN₂ groups"}, {"frequency_cm-1": 199, "symmetry": "Au (∥ b)", "relative_intensity": 10, "raman_active": false, "kinetic_energy": "N 57%, C 20%, La 18%", "motion": "shifts CN₂ groups"}, {"frequency_cm-1": 202, "symmetry": "Au (∥ b)", "relative_intensity": 2, "raman_active": false, "kinetic_energy": "N 74%, C 19%", "motion": "shifts CN₂ groups"}, {"frequency_cm-1": 216, "symmetry": "Ag", "relative_intensity": null, "raman_active": true, "kinetic_energy": "N 69%, La 16%"}, {"frequency_cm-1": 221, "symmetry": "Bu (⊥ b)", "relative_intensity": 3, "raman_active": false, "kinetic_energy": "N 79%, C 18%", "motion": "shifts CN₂ groups"}, {"frequency_cm-1": 222, "symmetry": "Bg", "relative_intensity": null, "raman_active": true, "kinetic_energy": "N 72%, O 20%", "motion": "turns CN₂ groups"}, {"frequency_cm-1": 237, "symmetry": "Bg", "relative_intensity": null, "raman_active": true, "kinetic_energy": "N 63%, C 26%", "motion": "shifts CN₂ groups"}, {"frequency_cm-1": 237, "symmetry": "Bu (⊥ b)", "relative_intensity": 16, "raman_active": false, "kinetic_energy": "N 59%, O 21%"}, {"frequency_cm-1": 251, "symmetry": "Ag", "relative_intensity": null, "raman_active": true, "kinetic_energy": "N 85%", "motion": "turns CN₂ groups"}, {"frequency_cm-1": 258, "symmetry": "Bg", "relative_intensity": null, "raman_active": true, "kinetic_energy": "N 76%, C 19%", "motion": "shifts CN₂ groups"}, {"frequency_cm-1": 264, "symmetry": "Ag", "relative_intensity": null, "raman_active": true, "kinetic_energy": "N 52%, O 33%, C 15%"}, {"frequency_cm-1": 270, "symmetry": "Bu (⊥ b)", "relative_intensity": 13, "raman_active": false, "kinetic_energy": "O 78%, N 18%", "motion": "stretches La–O"}, {"frequency_cm-1": 272, "symmetry": "Au (∥ b)", "relative_intensity": 10, "raman_active": false, "kinetic_energy": "N 58%, O 27%"}, {"frequency_cm-1": 275, "symmetry": "Ag", "relative_intensity": null, "raman_active": true, "kinetic_energy": "N 65%, O 19%, C 15%"}, {"frequency_cm-1": 288, "symmetry": "Au (∥ b)", "relative_intensity": 0, "raman_active": false, "kinetic_energy": "N 94%", "motion": "turns CN₂ groups"}, {"frequency_cm-1": 315, "symmetry": "Bg", "relative_intensity": null, "raman_active": true, "kinetic_energy": "N 71%, O 21%", "motion": "turns CN₂ groups"}, {"frequency_cm-1": 320, "symmetry": "Bu (⊥ b)", "relative_intensity": 1, "raman_active": false, "kinetic_energy": "N 71%, O 19%", "motion": "turns CN₂ groups"}, {"frequency_cm-1": 344, "symmetry": "Ag", "relative_intensity": null, "raman_active": true, "kinetic_energy": "O 47%, N 47%", "motion": "stretches La–O"}, {"frequency_cm-1": 364, "symmetry": "Bg", "relative_intensity": null, "raman_active": true, "kinetic_energy": "O 64%, N 33%", "motion": "stretches La–O"}, {"frequency_cm-1": 426, "symmetry": "Au (∥ b)", "relative_intensity": 0, "raman_active": false, "kinetic_energy": "O 60%, N 32%", "motion": "stretches La–O"}, {"frequency_cm-1": 442, "symmetry": "Bu (⊥ b)", "relative_intensity": 3, "raman_active": false, "kinetic_energy": "O 68%, N 28%", "motion": "stretches La–O"}, {"frequency_cm-1": 446, "symmetry": "Bg", "relative_intensity": null, "raman_active": true, "kinetic_energy": "O 82%, N 15%", "motion": "stretches La–O"}, {"frequency_cm-1": 660, "symmetry": "Au (∥ b)", "relative_intensity": 0, "raman_active": false, "kinetic_energy": "C 69%, N 31%", "motion": "bends CN₂ groups"}, {"frequency_cm-1": 661, "symmetry": "Bu (⊥ b)", "relative_intensity": 3, "raman_active": false, "kinetic_energy": "C 70%, N 30%", "motion": "bends CN₂ groups"}, {"frequency_cm-1": 671, "symmetry": "Bg", "relative_intensity": null, "raman_active": true, "kinetic_energy": "C 68%, N 32%", "motion": "bends CN₂ groups"}, {"frequency_cm-1": 673, "symmetry": "Ag", "relative_intensity": null, "raman_active": true, "kinetic_energy": "C 69%, N 31%", "motion": "bends CN₂ groups"}, {"frequency_cm-1": 682, "symmetry": "Bg", "relative_intensity": null, "raman_active": true, "kinetic_energy": "C 68%, N 32%", "motion": "bends CN₂ groups"}, {"frequency_cm-1": 682, "symmetry": "Bu (⊥ b)", "relative_intensity": 1, "raman_active": false, "kinetic_energy": "C 67%, N 32%", "motion": "bends CN₂ groups"}, {"frequency_cm-1": 685, "symmetry": "Ag", "relative_intensity": null, "raman_active": true, "kinetic_energy": "C 68%, N 32%", "motion": "bends CN₂ groups"}, {"frequency_cm-1": 686, "symmetry": "Au (∥ b)", "relative_intensity": 3, "raman_active": false, "kinetic_energy": "C 67%, N 33%", "motion": "bends CN₂ groups"}, {"frequency_cm-1": 1291, "symmetry": "Bu (⊥ b)", "relative_intensity": 0, "raman_active": false, "kinetic_energy": "N 100%", "motion": "stretches C–N symmetrically"}, {"frequency_cm-1": 1293, "symmetry": "Au (∥ b)", "relative_intensity": 0, "raman_active": false, "kinetic_energy": "N 100%", "motion": "stretches C–N symmetrically"}, {"frequency_cm-1": 1294, "symmetry": "Bg", "relative_intensity": null, "raman_active": true, "kinetic_energy": "N 100%", "motion": "stretches C–N symmetrically"}, {"frequency_cm-1": 1296, "symmetry": "Ag", "relative_intensity": null, "raman_active": true, "kinetic_energy": "N 100%", "motion": "stretches C–N symmetrically"}, {"frequency_cm-1": 2031, "symmetry": "Bu (⊥ b)", "relative_intensity": 100, "raman_active": false, "kinetic_energy": "C 71%, N 29%", "motion": "stretches C–N antisymmetrically"}, {"frequency_cm-1": 2034, "symmetry": "Bg", "relative_intensity": null, "raman_active": true, "kinetic_energy": "C 71%, N 29%", "motion": "stretches C–N antisymmetrically"}, {"frequency_cm-1": 2036, "symmetry": "Au (∥ b)", "relative_intensity": 40, "raman_active": false, "kinetic_energy": "C 71%, N 29%", "motion": "stretches C–N antisymmetrically"}, {"frequency_cm-1": 2047, "symmetry": "Ag", "relative_intensity": null, "raman_active": true, "kinetic_energy": "C 70%, N 29%", "motion": "stretches C–N antisymmetrically"}]}, "structure": {"cell": {"a": 13.54, "b": 6.262, "c": 6.108, "beta": 104.76}, "sites": [["La", "8f", 0.1006, 0.2146, 0.0754], ["C", "8f", 0.1526, 0.2736, 0.6116], ["O", "4e", 0, 0.9741, 0.25], ["N", "8f", 0.0922, 0.3823, 0.4705], ["N", "8f", 0.2084, 0.1582, 0.7523]], "relaxed_in": "r²SCAN", "starting_structure": "a measured one from the Crystallography Open Database"}, "ground_state": {"method": "r²SCAN", "program": "dft", "energy_above_hull_meV_per_atom": 0, "magnetic_order": "none"}, "notes_on_the_results": {"notes": ["The Born charges, as means over directions and each element's atoms, are 4.16 for La, 1.41 for C, −2.62 for O and −2.13 for N."]}, "run_times": {"this_property": ["r²SCAN DFPT Γ-point phonons, permittivity and Born charges with their ground state (18 atoms, 48 k-points, further k-points of its own for the field's response): 26 s on 16 vCPUs (AMD EPYC)."]}}